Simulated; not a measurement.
{"formula": "FePdAgAu", "space_group": "P4mm", "property": "orbital make-up of the electronic states", "method": {"name": "r²SCAN, with Löwdin's projections of the states", "program": "our DFT code", "known_error": "In our tests on 61 crystals, our DFT code and VASP agreed within 0.05 eV on a centre and 1 point on a share nine times in ten, but another choice of orbitals often changes a share by 10 to 60% of itself, and typically moves a centre by 0.1 eV, or by 0.3 for an early metal's d and 0.7 for a metal's p."}, "notes": ["Our DFT code projects the states on free atoms' orbitals, made orthogonal by Löwdin's method, and our own script averages over energy, so counts and shares are approximate.", "A shell's centre is the mean energy of the middle 80% of its filled states, over all its element's atoms, and its marks are the means around their 10% and 90% points. Its count includes its share of the bonds, so a formally empty shell has one too.", "Energies are from the Fermi level, and states are counted down to −12 eV. A shell may have gaps between its marks, so its centre is a mean and needn't be a level. Weight in a distant band can pull a mark far out, and the centre too.", "Densities of states are of both spins, and are converged to about 5%, except beside narrow peaks and in dips. Those at the Fermi level are averaged over about 0.1 eV, so beside a steep edge they take in its tail.", "The rest of the states lies in shells that aren't named, such as most elements' outer s, or in no orbital, as between the atoms. Most metals' empty p shells aren't projected on, so their neighbours' counts and shares take in part of that weight.", "These states are calculated without spin–orbit coupling, which would split Au 5d.", "The remaining notes are on the crystal's structure and ground state.", "r²SCAN puts the magnetic metals Cr, Fe and Co too low in energy beside many of their compounds, so one that has been made can seem unstable, most of all where that element is among its competing phases.", "r²SCAN can give a metal moments that are too large, or that the real one lacks, and can choose the wrong order."], "structure": {"cell": {"a": 2.824, "c": 7.806}, "sites": [["Fe", "1a", 0, 0, 0], ["Pd", "1b", 0.5, 0.5, 0.2182], ["Ag", "1a", 0, 0, 0.4812], ["Au", "1b", 0.5, 0.5, 0.759]], "relaxed_in": "r²SCAN", "starting_structure": "a calculated one from the Alexandria database"}, "values": {"filled_shells": {"Fe 3d": {"electrons_per_atom": 6.5, "centre_eV": -3.37, "lower_mark_eV": -5.4, "upper_mark_eV": -0.7}, "Pd 4d": {"electrons_per_atom": 9.4, "centre_eV": -2.97, "lower_mark_eV": -5.0, "upper_mark_eV": -1.4}, "Ag 4d": {"electrons_per_atom": 9.9, "centre_eV": -4.58, "lower_mark_eV": -6.1, "upper_mark_eV": -2.9}, "Au 5d": {"electrons_per_atom": 9.7, "centre_eV": -4.92, "lower_mark_eV": -6.6, "upper_mark_eV": -2.9}}, "states_at_the_fermi_level_per_eV_per_atom": 0.54, "mean_states_per_eV_per_atom_in_ranges_from_the_fermi_level": {"−1.5 to 0 eV": 0.54, "−0.3 to 0 eV": 0.57, "0 to 0.3 eV": 0.52, "0 to 1.5 eV": 0.63}, "shares_at_the_fermi_level_percent": {"Fe 3d": 49, "Pd 4d": 13, "Au 5d": 5, "Ag 4d": 2, "the rest": 32}, "states_at_the_fermi_level_per_eV_per_atom_of_its_element": {"Fe 3d": 1.06, "Pd 4d": 0.27, "Ag 4d": 0.051, "Au 5d": 0.1}}, "ground_state": {"method": "r²SCAN", "program": "our DFT code", "energy_above_hull_meV_per_atom": 60, "magnetic_order": "ferromagnetic"}, "notes_on_the_results": {"notes": ["Within 1.5 eV of the Fermi level the density of states, per eV and atom and averaged over about 0.1 eV, is highest (1.01) at +1.15 eV. Within 1.5 eV of the Fermi level it is lowest (0.43) at +0.75 eV."]}, "run_times": {"this_property": ["Our DFT code, r²SCAN single point with density of states (4 atoms, 845 k-points, 4,761-point k-mesh for the density of states, spin-polarised): 82 s on 4 vCPUs (AMD EPYC)."]}}